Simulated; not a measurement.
{"formula": "Ga", "space_group": "C2/m", "property": "orbital make-up of the electronic states", "method": {"name": "r²SCAN, with Löwdin's projections of the states", "program": "our DFT code", "known_error": "In our tests on 61 crystals, our DFT code and VASP agreed within 0.05 eV on a centre and 1 point on a share nine times in ten, but another choice of orbitals often changes a share by 10 to 60% of itself, and typically moves a centre by 0.1 eV, or by 0.3 for an early metal's d and 0.7 for a metal's p."}, "notes": ["Our DFT code projects the states on free atoms' orbitals, made orthogonal by Löwdin's method, and our own script averages over energy, so counts and shares are approximate.", "A shell's centre is the mean energy of the middle 80% of its filled states, over all its element's atoms, and its marks are the means around their 10% and 90% points. Its count includes its share of the bonds, so a formally empty shell has one too.", "Energies are from the Fermi level, and states are counted down to −17 eV. A shell may have gaps between its marks, so its centre is a mean and needn't be a level. Weight in a distant band can pull a mark far out, and the centre too.", "Densities of states are of both spins, and are converged to about 5%, except beside narrow peaks and in dips. Those at the Fermi level are averaged over about 0.1 eV, so beside a steep edge they take in its tail.", "The rest of the states lies in shells that aren't named, such as most elements' outer s, or in no orbital, as between the atoms."], "caution": "The crystal's structure or ground state is in some doubt; see the notes after the results.", "structure": {"cell": {"a": 7.871, "b": 2.774, "c": 5.376, "beta": 112.2}, "sites": [["Ga", "2a", 0, 0, 0], ["Ga", "4i", 0.1792, 0, 0.6614]], "relaxed_in": "r²SCAN", "starting_structure": "a calculated one from the Alexandria database"}, "values": {"filled_shells": {"Ga 4s": {"electrons_per_atom": 1.1, "centre_eV": -5.67, "lower_mark_eV": -10.2, "upper_mark_eV": -1.4}, "Ga 4p": {"electrons_per_atom": 1.8, "centre_eV": -4.15, "lower_mark_eV": -9.3, "upper_mark_eV": -0.7}}, "states_at_the_fermi_level_per_eV_per_atom": 0.33, "mean_states_per_eV_per_atom_in_ranges_from_the_fermi_level": {"−1.5 to 0 eV": 0.37, "−0.3 to 0 eV": 0.34, "0 to 0.3 eV": 0.34, "0 to 1.5 eV": 0.36}, "shares_at_the_fermi_level_percent": {"Ga 4p": 74, "Ga 4s": 24, "the rest": 2}, "states_at_the_fermi_level_per_eV_per_atom_of_its_element": {"Ga 4s": 0.08, "Ga 4p": 0.25}}, "ground_state": {"method": "r²SCAN", "program": "our DFT code", "energy_above_hull_meV_per_atom": 87, "magnetic_order": "none"}, "notes_on_the_results": {"notes": ["Within 1.5 eV of the Fermi level the density of states, per eV and atom and averaged over about 0.1 eV, is highest (0.41) at −1.35 eV. Within 1.5 eV of the Fermi level it is lowest (0.33) at the Fermi level.", "The remaining notes are on the crystal's structure and ground state.", "The crystal's relaxation began in space group P-1 with 3 atoms in the primitive cell, and ended within 0.03 Å of the higher symmetry of space group C2/m.", "Another structure of this formula, a measured one (COD 9008085) in space group Cmce, lies 86 meV per atom below the crystal."]}, "run_times": {"this_property": ["Our DFT code, r²SCAN single point with density of states (3 atoms, 980 k-points, 5,850-point k-mesh for the density of states): 29 s on 16 vCPUs (Intel Xeon)."]}}